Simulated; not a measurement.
{"formula": "FrCe2Br8", "space_group": "P-1", "property": "relaxed structure and formation energy", "method": {"name": "r²SCAN+U (U = 1 eV on Ce)", "program": "dft", "known_error": "On oxides and halides of Ce and uranium in our tests, it missed measured formation enthalpies by 0.04 eV per atom on average."}, "notes": ["The values with spin–orbit coupling rest on a further run, with no atom moved and the spins started along c. All the others leave it out.", "The hull is built from a list of measured and predicted phases of these elements, in the same method. Most of those were relaxed by a learned potential and then loosely by DFT, which in a few left the potential's cell as it was.", "The energies of the metals with a U, and of O₂, F₂ and Cl₂, each have a shift that is fitted to measured formation enthalpies.", "A label such as Br1 counts that element's sites, in the structure's order.", "The formation energy is relative to bcc Fr (a calculated form, as the solid has never been made), Ce's fitted energy and solid Br₂.", "Nearly all the compounds of Fr from which the hull is built are copies of like elements' compounds, so a missing competing phase is likelier than usual.", "Francium has no stable isotope, so this crystal is radioactive.", "The formation energy isn't corrected for spin–orbit coupling.", "In our tests on UO₂, CeO₂ and CeF₃, the gap in r²SCAN+U was about 1 to 3 eV too narrow (against the measured gaps in Chen and Kaltsoyannis, J. Phys. Chem. C 126, 11426, 2022; Lukens et al., Chemical Science, 2023; and Itoh et al., Journal of Luminescence, 2009).", "r²SCAN+U can choose the wrong magnetic order, or give one to a crystal that really has none."], "caution": "Some of these results are doubtful; see the notes after them.", "values": {"formation_energy_eV_per_atom": -1.985, "energy_above_hull_meV_per_atom": 45, "band_gap_eV": 0.08, "gap_is_direct": false, "least_direct_gap_eV": 0.11, "density_g_per_cm3": 4.41, "volume_Å3_per_atom": 39.1, "magnetic_order": "ferromagnetic", "kind_of_order_is_decided_in_this_method": false, "net_moment_μB_per_formula_unit": 1.0, "band_gap_with_spin_orbit_eV": 0.08, "dimensions_of_bonding": 3, "is_polar": false, "nearest_neighbours_Å": {"Ce–Br": 2.75, "Fr–Br": 3.71}, "neighbours": {"Fr": "10 Br at 3.71 to 4.27 Å [2 more Br at 5.10 Å]", "Ce": "7 Br at 2.75 to 2.99 Å", "Br1": "2 Ce at 2.95 and 2.96 Å (100° apart) and 1 Fr at 4.15 Å", "Br2": "2 Ce at 2.94 and 2.99 Å (107° apart) and 1 Fr at 3.71 Å", "Br3": "2 Ce at 2.94 and 2.96 Å (107° apart) and 1 Fr at 3.84 Å", "Br4": "1 Ce at 2.75 Å and 2 Fr at 3.93 and 4.27 Å"}, "lowest_mixture_of_other_formulas": [{"formula": "FrCe2Br7", "space_group": "Pnma", "share_of_atoms": 0.909, "formation_energy_eV_per_atom": -2.232, "structure_is_by_analogy": true}, {"formula": "Br2", "share_of_atoms": 0.091}], "energy_above_that_mixture_meV_per_atom": 45}, "structure": {"cell": {"a": 7.086, "b": 7.143, "c": 9.307, "alpha": 92.28, "beta": 110.12, "gamma": 101.71}, "sites": [["Fr", "1a", 0, 0, 0], ["Ce", "2i", 0.229, 0.3093, 0.56], ["Br", "2i", 0.0771, 0.5872, 0.7119], ["Br", "2i", 0.1576, 0.9178, 0.4111], ["Br", "2i", 0.434, 0.3426, 0.3309], ["Br", "2i", 0.4364, 0.1876, 0.835]], "relaxed_in": "r²SCAN+U (U = 1 eV on Ce)", "before_relaxation": {"source": "a guess, made by putting other elements into another crystal's structure, with its cell estimated from like compounds, by learned potentials and a fit to DFT's volumes", "space_group": "C2/m", "cell": {"a": 11.519, "b": 9.193, "c": 9.194, "beta": 105.98}, "sites": [["Fr", "2a", 0, 0, 0], ["Ce", "4i", 0.3163, 0, 0.5527], ["Br", "4i", 0.2522, 0, 0.8226], ["Br", "4i", 0.4147, 0, 0.2932], ["Br", "8j", 0.1166, 0.1888, 0.3749]]}}, "notes_on_the_results": {"notes": ["DFT reaches this structure both by itself and after a learned potential has taken the relaxation's first steps. No distortion of lower symmetry was looked for, except any that an order of spins or orbitals brings, so the crystal may be unstable against one.", "The crystal's relaxation began in space group C2/m with 11 atoms in the primitive cell, and didn't keep that symmetry.", "Through its 7 Br, Ce shares edges with 3 Ce. That count leaves out Fr.", "Another structure of this formula, one built by analogy with a form of CsCe₂Br₈, in space group C2/m, lies 8 meV per atom above the crystal.", "The magnetic order is undecided, since the lowest states are too close to rank with confidence.", "Occupations of the f shells' natural orbitals, out of 1 for each spin, with U = 1 eV on Ce: Ce, majority 0.57, 0.09, 0.05 × 2, 0.03, 0.02, 0.01 and minority 0.06, 0.04, 0.03 × 2, 0.02, 0.01 × 2.", "The electrons with a U may settle in several states, and this is the lowest that a search found in this cell. The orbitals with a U have less symmetry than the starting structure, and the atoms were free to follow. An order of f orbitals can distort a crystal far more here than it really does. The moment on Ce is the spin alone, without the orbital moment, which opposes the spin and is usually larger.", "The band gap is indirect, from the zone-boundary point k = (0, 0, 0.5) to the zone-boundary point k = (−0.5, 0.5, 0.5). Both edges of the gap belong to the majority spin. The least direct gap within one spin lies at the zone-boundary point k = (−0.5, 0.5, 0.5). Here k is in the reciprocal axes of the conventional cell.", "Spin–orbit coupling changes the gap by at most a third, and on average narrows the direct gaps by under a third of the least one, so the bands are taken not to be inverted by it."]}, "run_times": {"relaxation_and_ground_state": ["The learned potential PET-MAD, first guess at the structure, which DFT may not use (11 atoms): 13 s on 4 vCPUs (Intel Xeon).", "r²SCAN+U single point, 10 runs (11 atoms, spin-polarised): from 59 s (18 k-points, light settings) to 12 min (24 k-points) on 4 vCPUs (Intel Xeon), summing to 38 min.", "r²SCAN+U single point, 30 runs (light settings): from 33 s (11 atoms, 72 k-points, spin-polarised) to 16 min (22 atoms, 40 k-points, spin-polarised) on 16 vCPUs, summing to 74 min.", "r²SCAN+U single point (22 atoms, 120 k-points, spin-polarised): 74 min on 32 vCPUs (Intel Xeon).", "r²SCAN+U search for the lowest filling of the orbitals, 5 runs (11 atoms, spin-polarised, light settings): from 2.9 min to 7.7 min (both of those: 8 k-points) on 4 vCPUs (Intel Xeon), summing to 23 min.", "r²SCAN+U relaxation, with its SCF unconverged, 8 runs (spin-polarised): from 3.1 min (22 atoms, 60 k-points) to 36 min (22 atoms, 48 k-points, 17 steps) on 16 vCPUs, summing to 1.9 h.", "r²SCAN+U relaxation, 8 runs (11 atoms, spin-polarised): from 80 s (40 k-points, 2 steps) to 91 min (96 k-points, 31 steps) on 16 vCPUs (Intel Xeon), summing to 2.7 h.", "r²SCAN+U relaxation, 8 runs (spin-polarised): from 5.3 min (11 atoms, 112 k-points, 2 steps) to 99 min (22 atoms, 48 k-points, 31 steps) on 32 vCPUs, summing to 4.2 h.", "r²SCAN+U single point with band energies, 3 runs (11 atoms, spin-polarised): from 80 s (75 k-points, bands at 20 k-points) to 6.8 min (280 k-points, bands at 307 k-points) on 16 vCPUs (Intel Xeon), summing to 14 min.", "r²SCAN+U+SOC single point with band energies, 2 runs (11 atoms, 75 k-points): 9.9 min (bands at 20 k-points) and 30 min (with a search for the band edges over many further k-points) on 16 vCPUs (Intel Xeon).", "Together these used 286 vCPU-hours."]}}